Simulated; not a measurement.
{"material": "amorphous Y₀.₇Al₀.₃O₁.₅ on GaN", "family": "amorphous insulators on GaN and silicon carbide", "design": {"channel": "GaN", "host": "Y", "guest": "Al", "share": 0.3, "nitrogen": 0}, "what": "band alignment of amorphous Y₀.₇Al₀.₃O₁.₅ on GaN(0001)", "method": "The line-up is the mean of 10 stacks in r²SCAN, and the insulator's edges are the median of 6 vibrating cells in dielectric-dependent PBE0. All were quenched with the learned potential PET-MAD. The channel's edges are HSE06's, with spin–orbit coupling. The code is our DFT code, but for the channel's lattice and spin–orbit shift and the permittivity, which are VASP's. The interfaces are abrupt, with no interlayer. A stack has a gap if r²SCAN gives it over 0.3 eV at its one k-point. The others are averaged in, and the barriers are unsound if they are the majority. The optical permittivity is from r²SCAN in VASP.", "check_against_measurements": {"summary": "Barriers for holes were compared with 18 photoemission values from three groups, mostly of simple oxides on GaN. A change of insulator within one group's values was 0.63 eV off, against 1.03 eV for predicting no change, but among the metal oxides alone it was hardly better than predicting no change. Barriers for electrons failed the same check (1.6 eV off, no better than no change), and oxynitrides, the interface's own dipole and the other properties are unchecked.", "properties": {"barrier for holes": {"bar": "missed, with an error in a change of 0.63 eV, where 0.5 was allowed and predicting no change gives 1.03", "least_change_taken_as_resolved": "0.65 eV"}}, "failed": {"barrier for electrons": "an error in a change of 1.63 eV, against a bar of 0.50 and 1.60 for predicting no change"}}, "known_limit": "Against 12 measured cases on GaN and SiC, ten of this method's conduction edges were within about 0.8 eV, as often high as low. MgO's was about 3 eV too low, and that of an oxide of Al and Ti 1.5 eV too high. So a change in the barrier for electrons between insulators was no better than predicting none.", "caveats": ["By our own rule, a cell is partly crystallised if its cations' strongest Bragg peak is over half a perfect crystal's. Glassy ones have 0.15 to 0.4 of it, and some lie between.", "The hybrid's gaps of these glasses can miss those of real films by about 2 eV either way. Silica's is 9.9 eV against a measured 8.9 (Afanas'ev and Stesmans, 2000), and MgO's barriers on GaN are 2.3 eV for holes and 0.1 for electrons, against a measured 1.2 and 2.8 (Supardan and colleagues, 2019)."], "percent_of_stacks_with_a_gap": 100.0, "channel_gap_ev": 3.154, "values": {"electron_barrier_ev": 1.572, "hole_barrier_ev": 1.152, "insulator_gap_ev": 5.878, "density_g_cm3": 4.474, "optical_permittivity": 3.484}, "standard_errors_of_sampling": {"electron_barrier_ev": 0.126, "hole_barrier_ev": 0.119, "insulator_gap_ev": 0.14, "density_g_cm3": 0.05, "optical_permittivity": 0.031}, "partly_crystallised_but_counted_with_the_rest": {"stacks": "0 of 10", "cells_of_the_glass": "0 of 6"}, "definitions": "The barrier for holes is the channel's valence edge less the insulator's, and that for electrons is the insulator's conduction edge less the channel's. By our own rule, the glass's valence edge passes over one filled level for every 20 anions, which in oxides usually puts it 0.2 to 0.7 eV under the highest, and with nitrogen can put it further. Its conduction edge passes over up to as many empty levels that are spread over fewer than ten atoms.", "run_times": ["r²SCAN and HSE06 on the channel's crystal in our DFT code (4 atoms): 11 s on 16 vCPUs (Intel Xeon).", "melt, quench and vibrations of the glass with PET-MAD, 6 runs (100 atoms): 963 to 3,438 s each on 4 vCPUs (AMD EPYC, Intel Xeon).", "r²SCAN relaxation of the glass in our DFT code, 6 runs (100 atoms): 77 to 180 s each on 16 vCPUs (AMD EPYC, Intel Xeon).", "levels of the glass in our DFT code, once with HSE06 and twice with dielectric-dependent PBE0, 6 runs (100 atoms): 174 to 291 s each on 16 vCPUs (AMD EPYC, Intel Xeon).", "melt and quench of the insulator on the channel with PET-MAD, 10 runs (287 atoms): 664 to 2,624 s each on 16 vCPUs (AMD EPYC, Intel Xeon).", "r²SCAN relaxation of the stack in our DFT code, 10 runs (377 atoms): 373 to 701 s each on 16 vCPUs (AMD EPYC, Intel Xeon)."]}